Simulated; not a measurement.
{"formula": "SnB2O3F2", "space_group": "P31m", "property": "point defect", "of": {"defect": "O vacancy"}, "method": {"name": "DD-RSH-CAM supercell at one k-point, with the atoms held where r²SCAN+rVV10 left them after a search in PBEsol, and corrected for its size", "program": "VASP 6.6.1, with our DFT code for the band gap and the permittivities, and pydefect 0.10.1 for the correction", "known_error": "Seven anion vacancies' levels were 0.2 eV from measured ones on average."}, "notes": ["Charges from +2 to −4 were calculated, in a supercell of 96 atoms whose images lie 10.1 Å apart. There, at one mean-value k-point, away from Γ, VASP relaxed 22 defect structures with PBEsol, and then, with r²SCAN+rVV10, the best at each charge that the defect held. A relaxation stops, often at its first step in the second functional, once it is predicted to gain under 4 meV more in the first or 8 meV in the second, and that gain is counted. One that runs out of steps may have up to 50 meV left. The size correction (after Kumagai and Oba) uses a static permittivity of 8.9 to 12.7 by axis.", "VASP then ran DD-RSH-CAM on seven of the defect's structures and on the perfect cell, with the atoms held. Those are the states that were stable in r²SCAN or might become so, and the hybrid hasn't tested any other charge. The valence-band top is the perfect cell's highest level, moved by r²SCAN's step from its k-point to the true top, and the gap of 7.2 eV is DD-RSH-CAM's by our DFT code. These values leave out spin–orbit coupling, which narrows the ground state's gap by 0.05 eV. DD-RSH-CAM's share of exact exchange falls from 100% at short range to 30% at long range, which is the inverse of the crystal's electronic permittivity, and is half way between at 0.3 Å.", "A charge more negative than −2 would be unusual for this defect, and isn't counted.", "Only the nearest neighbours are listed, so longer bonds may be left out.", "In our tests on nine oxides of Zn, Cd or main-group metals, DD-RSH-CAM's gap was always wider than the measured one, by 0.7 eV on average. So this gap may be too wide, and levels may lie nearer one edge or both than is given.", "The remaining notes are on the crystal's structure and ground state.", "The gap in r²SCAN+rVV10 is typically 20 to 30% too narrow, by our tests."], "caution": "Some of these results are doubtful; see the notes after them.", "structure": {"cell": {"a": 4.497, "c": 4.67}, "sites": [["Sn", "1a", 0, 0, 0], ["B", "2b", "1/3", "2/3", 0.4104], ["O", "3c", 0.3924, 0, 0.3059], ["F", "2b", "1/3", "2/3", 0.7148]], "relaxed_in": "r²SCAN+rVV10", "starting_structure": "a calculated one from the Open Quantum Materials Database"}, "values": {"host_band_gap_eV": 7.18, "stable_charges": [2, 0, -2], "further_charges_may_be_stable": true, "transition_levels": [{"charges": "+2/0", "above_valence_band_eV": 3.81, "below_conduction_band_eV": 3.36}, {"charges": "0/-2", "above_valence_band_eV": 5.48, "below_conduction_band_eV": 1.7}]}, "ground_state": {"method": "r²SCAN+rVV10", "program": "our DFT code", "energy_above_hull_meV_per_atom": 0, "magnetic_order": "none"}, "notes_on_the_results": {"notes": ["The study in r²SCAN has these doubts. At a charge of −4, but for the move of the conduction-band bottom to HSE06's, electrons are bound hardly more deeply than in the perfect crystal, if at all, and may lie on the host. So that charge isn't counted. With the Fermi level at the valence-band top, F on O's site and a distant vacancy of F together cost 1.2 eV less, so there this vacancy may turn into such a pair. Whether a charge more negative than −2 is stable isn't known, since that turns on an energy that this method can't give. The hybrid ran only on its structures, so a level beside a charge of −4 isn't settled here either.", "As the Fermi level rises through the gap, the defect's charge seems to go from +2 to 0, then −2, then −4. (+2/0) lies 3.81 eV above the valence-band top and 3.36 eV below the conduction-band bottom. It takes more than one electron at once, but there the charge +1 lies 0.08 eV higher, so near that a negative U isn't shown. (0/−2) lies 5.48 eV above the valence-band top and 1.70 eV below the conduction-band bottom. It takes more than one electron at once (negative U), and there the charge −1 lies 0.39 eV higher. (−2/−4) isn't settled, and came out 5.67 eV above the valence-band top and 1.50 eV below the conduction-band bottom. It takes more than one electron at once (negative U), and there the charge −3 lies 0.11 eV higher.", "Counting from the valence-band top, the study from r²SCAN+rVV10's energies, in HSE06's gap of 5.8 eV, has (+2/0) at 2.71 eV; (0/−2) at 4.57 eV; (−2/−4) at 4.97 eV. That puts (+2/0) 3.09 eV, (0/−2) 1.23 eV and (−2/−4) 0.83 eV below HSE06's conduction-band bottom. Not all of that study's levels are settled.", "At a charge of +2, its 2 nearest B (at first 1.47 Å away) move about 0.45 Å outwards. At a charge of 0, its 2 nearest B (at first 1.47 Å away) move about 0.15 Å inwards. At a charge of −2, its 2 nearest B (at first 1.47 Å away) move about 0.15 Å outwards. At a charge of −4, one Sn atom nearby moves 1.5 Å towards the site, and then has 4 O at 2.51 to 2.78 Å, 4 B at 2.60 to 3.05 Å and 1 Sn at 2.97 Å.", "At a charge of −2, DD-RSH-CAM leaves a force of 0.7 eV/Å, net of any in the perfect cell, on an atom, so that state might gain up to some tenths of an eV by relaxing.", "At a charge of −4 the defect has more electrons than its kind usually holds. The extra electrons may be trapped on the host's atoms beside it, and no run shows whether they would be lower if trapped far away."]}, "run_times": {"this_property": ["Our DFT code, r²SCAN DFPT permittivity and Born charges with their ground state (8 atoms, 5×5×5 k-mesh, further k-points of its own for the field's response): 7 s on 4 vCPUs (AMD EPYC).", "Our DFT code, RPA@r²SCAN dielectric matrix at one q-point with its ground state (8 atoms, 2×2×2 k-mesh, 734 empty bands, 150 eV screening cutoff): 12 s on 4 vCPUs (Intel Xeon).", "Our DFT code, DD-RSH-CAM single point (8 atoms, 81 k-points): 17 s on 16 vCPUs (Intel Xeon).", "Our DFT code, DD-RSH-CAM's screened stand-in single point with band energies (8 atoms, 81 k-points, bands at 3 k-points): 27 s on 16 vCPUs (Intel Xeon).", "Our DFT code, r²SCAN single point (8 atoms, 5×5×5 k-mesh): 3 s on 4 vCPUs (Intel Xeon 6975P-C).", "Our DFT code, r²SCAN single point (8 atoms, 648 k-points): 11 s on 4 vCPUs (Intel Xeon).", "Our DFT code, r²SCAN single point with band energies, 3 runs (8 atoms): from 6 s (5×5×5 k-mesh, bands at 24 k-points) to 11 s (5×5×5 k-mesh, bands at 108 k-points) on 4 vCPUs (Intel Xeon), summing to 24 s.", "Our DFT code, HSE06 single point with band energies (8 atoms, 81 k-points, bands at 3 k-points): 16 s on 16 vCPUs (Intel Xeon).", "Our DFT code, r²SCAN DFPT Γ-point phonons, permittivity and Born charges with their ground state (8 atoms, 5×5×5 k-mesh, further k-points of its own for the field's response): 33 s on 4 vCPUs (Intel Xeon).", "pydefect, finite-size charge corrections, 29 runs: 2 to 4 s each on 4 vCPUs, summing to 76 s.", "Its runs, timed or not, include those on the perfect crystal, and the semilocal search for the defect's structures."]}}